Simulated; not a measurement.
{"guest": "S", "face": "CoAl(110)", "about": "S in place of Co, from the face inwards. That bears on whether it gathers at the face of a growing film of CoAl, or is buried in it. The face was cut from the crystal with a = 2.84 Å, with Al and Co outermost. It's the face that NiAl and RhAl have lowest in rev-vdW-DF2, and its surface energy is 5% above that of CoAl's own lowest, (210), at the middle of the film's range of chemical potentials. In r²SCAN+rVV10 a thinner clean slab has a lower magnetic state, which isn't used.", "method": "Plane-wave PAW DFT in VASP 6.6.1, with its usual datasets at 450 eV. rev-vdW-DF2 made the structures, from the proposals of the learned potential PET-MAD. RPBE, BEEF-vdW and r²SCAN+rVV10 are single points on those, with all lengths scaled to each one's own lattice. The face is an ideal one, in a small cell with no other defect, and energies are electronic unless they say otherwise. The slab is Al36Co36, 10.1 Å thick with its lowest 24 atoms held, in a cell of 0.68 nm² by 23.5 Å. Its k-mesh is 3×3 for structures and 4×4 shifted for energies, which are extrapolated from a Gaussian smearing of 0.2 eV, and have a dipole correction. The slab's runs have no spin, and each state was tested for a magnet from one start in rev-vdW-DF2. Against rev-vdW-DF2's, lengths are +1.3% in RPBE, +0.7% in BEEF-vdW, -0.7% in r²SCAN+rVV10. The guest is counted from H2S less H2, in the gas, and the atom that it replaces from ferromagnetic solid Co, which needn't be in equilibrium with this compound.", "search": "One Co atom was replaced in each of 3 of its planes. At each site, PET-MAD relaxed 32 starts up to 1.5 Å off the site, and DFT the lowest one or two that stayed within 2.4 Å of it and left the other atoms on theirs. Any structure in which whole planes of the film had slid was set aside, even if lower, since these values are for the unfaulted film. The guest may be lower between the atoms, on top of the face, or where a neighbour has filled the site, none of which is sought here, and nor is any barrier.", "known_errors": ["Our check against measurements, mostly quoted ones, had only lone atoms in pure metals, with no halogen and only two on a lattice site. It added the interstitials' zero-point energies. For the deepest H's energy against the enthalpy of solution in the bulk, in 14 cases (H), rev-vdW-DF2 was off by a mean 0.11 eV (24% of their mean size), and by 21% in the changes between them, which met our mark. The first figure is 42% in RPBE, 52% in BEEF-vdW and 23% in r²SCAN+rVV10. For the face's state against the deepest, beside the enthalpy of segregation, in 15 cases (C, S, Si and H), rev-vdW-DF2 was off by a mean 0.29 eV (23% of their mean size), and by 56% in the changes between them, which missed our mark. The first figure is 25% in RPBE, 25% in BEEF-vdW and 30% in r²SCAN+rVV10. Those on a lattice site were off by 0.70 eV (50%) and 0.75 eV (79%), against measurements that we had marked beforehand as weak.", "In random samples, the differences between a case's states and tops moved by a mean 0.01 eV (1% of their mean size) and at most 0.10 eV, in 174 cases, with two more k-points each way in rev-vdW-DF2. Lone atoms' formation energies then moved by a mean 0.01 eV (1% of their mean size) and at most 0.14 eV, in 171 cases. The Bader charges' grid wasn't tested.", "Our DFT code, a second code with its own datasets, differed on the energies between states and tops by a mean 0.02 eV (1% of their mean size) and at most 0.14 eV, in 122 cases, and in r²SCAN+rVV10 by a mean 0.02 eV (1% of their mean size) and at most 0.15 eV, in 122 cases. It didn't repeat the formation energies.", "On lattice sites, a larger slab moved those differences in rev-vdW-DF2 by a mean 0.11 eV (13% of their mean size) and at most 0.53 eV, in 18 cases, and the formation energies by a mean 0.09 eV (5% of their mean size) and at most 0.59 eV, in 20 cases.", "Between the atoms, a larger slab moved those differences in rev-vdW-DF2 by a mean 0.08 eV (4% of their mean size) and at most 0.37 eV, in 9 cases, and the formation energies by a mean 0.05 eV (4% of their mean size) and at most 0.20 eV, in 9 cases.", "With three times the starts, on the same potential, 1 of 119 states and 1 of 15 tops were new or over 0.05 eV lower."], "sites": [{"site_under_the_outermost_atoms_Å": 0.2, "the_guest_lies": "beside or over the vacancy, rather than in it", "formation_energy_eV": {"rev-vdW-DF2": -1.39, "RPBE": -0.86, "BEEF-vdW": -1.11, "r²SCAN+rVV10": -1.5, "range": "0.64 eV, 53% of their mean size", "signs": "agree"}, "energy_over_that_at_4.1_Å_eV": {"rev-vdW-DF2": -4.01, "RPBE": -4.0, "BEEF-vdW": -4.07, "r²SCAN+rVV10": -4.64, "range": "0.64 eV, 15% of their mean size", "signs": "agree"}, "in_rev-vdW-DF2": {"move_off_the_site_Å": 2.06, "height_over_the_clean_face's_outermost_atoms_Å": 1.34, "nearest_neighbours_Å": {"Co": [2.19], "Al": [2.4, 2.4]}, "bader_charge_e": -1.14, "largest_move_of_a_film_atom_Å": 0.13, "it_and_its_neighbours_Å": "S 0.00 0.00 1.34; Co -0.53 1.50 -0.16; Al 1.88 0.69 0.02; Al -1.91 -0.62 0.02"}}, {"site_under_the_outermost_atoms_Å": 2.1, "the_guest_lies": "beside or over the vacancy, rather than in it", "formation_energy_eV": {"rev-vdW-DF2": 1.31, "RPBE": 1.99, "BEEF-vdW": 1.79, "r²SCAN+rVV10": 1.7, "range": "0.68 eV, 40% of their mean size", "signs": "agree"}, "energy_over_that_at_4.1_Å_eV": {"rev-vdW-DF2": -1.31, "RPBE": -1.15, "BEEF-vdW": -1.17, "r²SCAN+rVV10": -1.45, "range": "0.30 eV, 24% of their mean size", "signs": "agree"}, "in_rev-vdW-DF2": {"move_off_the_site_Å": 1.13, "height_over_the_clean_face's_outermost_atoms_Å": -1.22, "nearest_neighbours_Å": {"Co": [2.23, 2.23, 2.25], "Al": [2.36, 2.45, 2.47, 2.6]}, "bader_charge_e": -1.32, "largest_move_of_a_film_atom_Å": 0.94, "it_and_its_neighbours_Å": "S 0.00 0.00 -1.22; Co 1.61 1.12 -0.15; Co -1.96 -0.14 -0.16; Co 0.69 -1.98 -2.04; Al 0.32 -1.01 0.89; Al 2.26 -0.04 -2.18; Al -1.73 -1.48 -2.17; Al -0.74 2.06 0.19"}}, {"site_under_the_outermost_atoms_Å": 4.1, "the_guest_lies": "in the site", "formation_energy_eV": {"rev-vdW-DF2": 2.62, "RPBE": 3.15, "BEEF-vdW": 2.96, "r²SCAN+rVV10": 3.15, "range": "0.53 eV, 18% of their mean size", "signs": "agree"}, "in_rev-vdW-DF2": {"move_off_the_site_Å": 0.65, "height_over_the_clean_face's_outermost_atoms_Å": -3.6, "nearest_neighbours_Å": {"Al": [2.28, 2.46, 2.47, 2.48, 2.69, 2.72, 2.75], "Co": [2.43, 2.43, 2.43]}, "bader_charge_e": -1.5, "largest_move_of_a_film_atom_Å": 0.46, "it_and_its_neighbours_Å": "S 0.00 0.00 -3.60; Al 0.42 -1.21 -1.71; Co 0.80 -2.25 -4.03; Co 1.72 0.89 -2.13; Co -1.90 -0.38 -2.13; Al -1.61 -1.78 -4.14; Al 2.38 -0.35 -4.15; Al -0.62 1.75 -1.96; Al 1.27 2.32 -4.13; Al -2.47 1.01 -4.13; Al 0.35 -0.98 -6.15"}}], "doubts": ["Some of these results are doubtful; see the notes after them."], "notes_on_the_results": {"doubts": ["The state at 2.1 Å isn't the lowest that was found. A structure with one of the film's atoms moved by over 1.5 Å lies 0.23 eV lower, in rev-vdW-DF2 on the structures' mesh, and such structures weren't sought for themselves."]}, "run_times": ["rev-vdW-DF2 single points on a crystal at several volumes in VASP, 2 runs (2 atoms): 338 to 432 s each on 16 vCPUs (AMD EPYC).", "RPBE single points on a crystal at several volumes in VASP, 2 runs (2 atoms): 24 to 76 s each on 16 vCPUs (AMD EPYC).", "BEEF-vdW single points on a crystal at several volumes in VASP, 2 runs (2 atoms): 388 to 399 s each on 16 vCPUs (AMD EPYC).", "r²SCAN+rVV10 single points on a crystal at several volumes in VASP, 2 runs (2 atoms): 83 to 214 s each on 16 vCPUs (AMD EPYC).", "a search with the learned potential PET-MAD, 4 runs (72 atoms): 66 to 102 s each on 16 vCPUs (AMD EPYC).", "rev-vdW-DF2 relaxation of a slab in VASP, with the learned potential PET-MAD choosing the steps, 6 runs (72 atoms): 583 to 1,114 s each on 16 vCPUs (AMD EPYC, Intel Xeon).", "rev-vdW-DF2 single point on a slab in VASP, with Bader's charges by critic2, 4 runs (72 atoms): 532 to 692 s each on 16 vCPUs (AMD EPYC, Intel Xeon).", "RPBE, BEEF-vdW and r²SCAN+rVV10 single points on a slab in VASP, 4 runs (72 atoms): 1,971 to 3,101 s each on 16 vCPUs (AMD EPYC).", "rev-vdW-DF2 test for spin in VASP, 4 runs (72 atoms): 2,776 to 14,054 s each on 16 vCPUs (AMD EPYC, Intel Xeon).", "rev-vdW-DF2 relaxation of a molecule, and its single points in four functionals, in VASP, 2 runs (2 to 3 atoms): 132 to 206 s each on 16 vCPUs (AMD EPYC)."]}